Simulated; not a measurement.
{"material": "amorphous SiO₂/largely crystalline HfO₂ with an oxide layer of 50% Dy and 50% Zr, at 10.9×10¹⁴ cations/cm²", "family": "thinner and thicker dipole layers between amorphous silica and largely crystalline hafnia", "design": {"dopant": "Dy", "codopant": "Zr", "share": 50, "cations": 12}, "added_cations_1e14_per_cm2": {"Dy": 5.44, "Zr": 5.44}, "method": "Learned potentials made this structure. NEP89 quenched the two films, and PET-MAD relaxed them, and then, with every mass set to 25 u, melted the middle of the stack at 5000 K, held it at 3200 K for 4.5 ps, cooled it to 1400 K in 9 ps and then to 100 K, and relaxed it. r²SCAN in our DFT code at 500 eV (PAW, Γ point, dipole correction) then relaxed it for up to 12 steps, towards 0.12 eV/Å. Atoms tagged 0 stayed where the potentials put them, and those tagged 2 moved as one body. The undoped stacks' and crystalline oxides' values were calculated beforehand in our DFT code, with the same PAW files. A threshold shift is the vacuum step of a blank, which is the same stack with a layer of HfO₂, less this stack's. The learned potential is poor for open 4f shells, so it melted Y in place of Dy, and only the DFT relaxation tells the two apart. There Dy is trivalent, with its 4f electrons held in the core, so their levels are left out of the gap. The blank's layer has as many cations as this one. What HSE06 adds to the blank is taken from a blank with eight. No cell was tested for whether bonds still join the silica to the hafnia.", "check_against_measurements": "At this dose the method failed its check. With La, Al and Y, mean shifts from the blank were 0.37 V off, where predicting no shift gives 0.29, though the three came out in the measured order. From the stack with no layer, which wasn't the check's zero, they were 0.20 V off. The measured values were interpolated or scaled from other doses, and the other elements and quantities are unchecked at this one. Measured with Dy alone, in other stacks: about −0.25 V from a 1 nm cap, of which an unknown share reached the interface (Van Elshocht et al., Journal of Vacuum Science and Technology B 27, 209, 2009). No measured shift was compared for Zr.", "limits": "There is no silicon channel, gate metal or fixed charge, and the layer was put at the interface by hand. The potentials have no explicit long-range electrostatics. PET-MAD's energies favour large dipoles more than r²SCAN's do, so it probably exaggerates differences between layers. The slab's free faces can set its gap. The melt's height is fixed by an assumed volume for each oxide, which the added thickness mostly repeats.", "note": "This is one small glass. Its step scatters from glass to glass by 0.6 to 1.2 V, depending on the layer, so only the mean of many is a prediction. A state's shares are as our DFT code divides it among the atoms, and another division would give other shares.", "caution": "Some of these results are doubtful; see the notes after them.", "zero_of_the_shifts": "The blank only adds HfO₂ to HfO₂, which should shift nothing, yet its vacuum step lies 0.41 ± 0.05 V from that of the stack with no layer, for an unknown cause. So the zero of these shifts is unsure by about that much, and those from the blank were mostly more negative than the measured ones. This layer's mean shift is negative from the blank and positive from the stack with no layer, so the calculation doesn't show which way it moves a threshold.", "threshold_shift_of_all_cells_V": {"mean": -0.297, "standard_error": 0.068, "cells": 128, "mean_from_the_stack_with_no_layer": 0.113}, "r2SCAN": {"vacuum_step_hafnia_less_silica_eV": -1.306, "slab_gap_eV": 4.071, "highest_filled_state_shares": {"O": 0.95, "Si": 0.03, "Hf": 0.0, "Zr": 0.0, "Dy": 0.02}, "lowest_empty_state_shares": {"O": 0.35, "Si": 0.01, "Hf": 0.16, "Zr": 0.43, "Dy": 0.05}, "threshold_shift_V": -0.219, "largest_force_left_eV_per_angstrom": 0.058, "dopants": {"Dy": {"effective_coordination_number": 5.58, "oxygen_bond_angstrom": 2.272, "share_of_its_oxygens_on_Si": 0.3, "share_of_its_oxygens_on_Hf": 0.52}, "Zr": {"effective_coordination_number": 4.98, "oxygen_bond_angstrom": 2.063, "share_of_its_oxygens_on_Si": 0.29, "share_of_its_oxygens_on_Hf": 0.57}}, "Si_O_Si_bridges": 41, "oxygens_on_one_Si": 14, "O_O_bonds": 0}, "structure_from_the_learned_potentials": {"cell_angstrom": [10.5, 10.5, 31.0], "elements": "O O Si Si O O O O O Si O O O Si Si Si O O Si O Si O O Si O Si O Si O O O O O O O Si Si O Si O Si Si Si O O O Si Si O Si O O O O Si O O Si O O O O O O Si O O O O O Si O Hf O O O O Hf Hf Hf O O O O O Hf O Hf O Hf O O O O Hf Hf O O Hf O O O Hf Hf Hf O O O O Hf O O Hf O O Hf Hf O O O O O O O O Hf O Hf O O O O Hf O O O Hf Hf O Hf O O Hf O O O O Zr O O O Dy O Dy O Zr O O Zr O O Zr O O Zr O O Dy O Dy O Dy O Dy Zr O O", "tags": "010111000101001111101011001110110110000000100001010000011011101101010011221212221111212121112222121211121222112221121122122111121112122122211212111111111111111111111111111111111", "positions_angstrom": [[4.548, 9.423, 6.471], [9.943, 3.628, 9.408], [1.286, 8.733, 9.08], [0.682, 2.682, 9.871], [10.051, 3.848, 16.305], [3.645, 0.577, 10.635], [8.358, 1.677, 8.642], [8.595, 7.397, 7.935], [8.01, 4.345, 7.747], [4.067, 6.715, 10.389], [7.079, 8.586, 5.982], [0.238, 2.148, 11.352], [4.397, 6.359, 8.858], [4.321, 5.8, 7.362], [8.357, 9.031, 11.953], [3.174, 9.577, 11.151], [9.616, 8.615, 13.014], [8.74, 6.178, 10.327], [9.834, 7.592, 14.229], [0.946, 1.65, 8.624], [9.304, 7.405, 9.472], [2.76, 8.645, 8.393], [5.998, 1.252, 9.902], [0.56, 2.858, 15.373], [8.089, 6.135, 5.756], [7.242, 4.876, 6.402], [7.882, 0.04, 12.324], [4.445, 1.766, 9.909], [3.319, 9.546, 12.733], [6.336, 0.711, 5.5], [4.118, 8.293, 10.661], [2.652, 6.066, 10.913], [6.229, 2.314, 7.539], [3.416, 9.019, 15.748], [2.019, 3.468, 15.044], [0.662, 1.818, 7.013], [0.393, 9.435, 6.406], [3.767, 2.085, 8.473], [6.037, 2.273, 5.941], [2.039, 2.406, 6.437], [8.977, 3.139, 8.211], [6.831, 1.205, 8.54], [10.251, 3.283, 12.451], [0.237, 0.528, 6.107], [6.647, 10.227, 7.919], [4.456, 2.57, 5.8], [3.451, 2.866, 7.056], [10.212, 8.195, 17.152], [1.895, 8.942, 5.964], [2.149, 4.638, 11.482], [9.952, 2.892, 6.928], [6.951, 3.549, 5.43], [3.434, 4.455, 7.338], [9.718, 8.455, 5.812], [8.378, 7.651, 6.348], [4.679, 3.207, 10.621], [1.99, 3.613, 10.216], [3.227, 8.516, 6.819], [8.722, 3.71, 12.263], [3.403, 4.19, 12.542], [0.954, 9.189, 16.895], [3.613, 6.975, 6.491], [0.711, 1.485, 16.196], [6.128, 4.057, 12.766], [6.135, 9.835, 6.421], [8.971, 8.769, 10.399], [0.512, 7.299, 9.257], [0.77, 4.577, 12.311], [0.296, 9.447, 8.019], [5.799, 5.492, 6.796], [4.895, 4.272, 11.798], [1.673, 9.392, 10.515], [1.49, 0.12, 24.04], [5.325, 8.874, 23.561], [9.277, 7.158, 20.9], [0.121, 0.123, 25.513], [1.179, 7.056, 21.968], [9.327, 1.869, 25.141], [1.489, 7.12, 24.039], [9.327, 8.868, 25.143], [3.604, 0.417, 17.824], [9.288, 10.308, 21.108], [1.279, 5.591, 19.889], [7.659, 2.569, 15.141], [5.37, 7.122, 25.519], [7.932, 6.916, 19.24], [8.182, 0.119, 25.569], [5.209, 5.421, 21.424], [2.602, 1.87, 23.757], [10.382, 5.396, 21.427], [6.365, 0.224, 18.131], [3.911, 2.206, 19.64], [0.122, 7.122, 25.514], [8.181, 3.62, 25.568], [4.074, 8.868, 25.144], [6.738, 7.12, 24.046], [3.962, 7.096, 21.496], [0.074, 5.375, 23.556], [5.301, 1.897, 18.166], [7.85, 1.87, 23.757], [3.947, 5.256, 19.629], [6.893, 8.682, 19.929], [7.77, 3.57, 20.226], [1.489, 3.62, 24.04], [2.774, 7.168, 19.876], [8.181, 7.119, 25.57], [5.37, 0.121, 25.518], [7.85, 5.371, 23.756], [3.588, 5.8, 15.614], [4.989, 1.991, 21.541], [7.852, 8.869, 23.757], [5.37, 3.621, 25.52], [4.074, 5.369, 25.146], [4.124, 8.859, 19.722], [1.227, 3.729, 21.807], [4.075, 1.868, 25.146], [7.86, 3.976, 16.384], [6.715, 5.398, 19.969], [0.075, 8.874, 23.557], [5.324, 5.374, 23.562], [4.086, 0.195, 21.593], [0.121, 3.621, 25.512], [2.929, 3.62, 25.568], [1.266, 1.948, 19.976], [4.62, 3.077, 16.599], [10.343, 1.791, 21.348], [6.489, 3.64, 21.889], [6.739, 0.119, 24.046], [6.591, 0.074, 21.809], [6.898, 3.37, 18.026], [9.301, 4.922, 19.518], [2.93, 0.119, 25.568], [0.072, 8.754, 21.429], [0.074, 1.874, 23.555], [2.603, 8.87, 23.753], [1.177, 0.1, 21.901], [9.326, 5.369, 25.142], [6.738, 3.62, 24.046], [5.323, 1.875, 23.562], [2.465, 3.702, 20.102], [6.408, 7.1, 21.986], [2.929, 7.119, 25.567], [5.332, 8.784, 21.421], [2.602, 5.37, 23.755], [9.188, 8.395, 18.36], [0.638, 6.794, 17.239], [5.184, 5.808, 11.239], [2.213, 0.204, 16.413], [6.362, 1.934, 20.028], [3.922, 3.709, 21.682], [3.261, 1.055, 14.971], [7.652, 5.83, 12.091], [6.296, 7.114, 17.771], [5.038, 8.945, 17.635], [8.881, 1.87, 19.816], [7.341, 7.116, 15.892], [1.406, 8.722, 19.905], [9.306, 8.217, 15.752], [2.38, 7.26, 15.923], [6.472, 5.298, 15.739], [5.271, 1.656, 13.702], [0.213, 4.966, 18.002], [10.342, 2.608, 13.926], [8.548, 5.939, 17.338], [7.596, 0.161, 20.023], [0.876, 7.233, 14.512], [8.657, 6.423, 14.19], [4.726, 5.366, 17.405], [9.204, 3.618, 21.671], [4.779, 10.024, 14.131], [7.198, 7.936, 12.247], [7.367, 2.053, 13.087], [1.834, 3.919, 18.114], [2.61, 0.145, 20.061], [3.935, 2.917, 14.703], [6.141, 8.668, 15.551], [3.338, 7.194, 17.865]]}, "structure_after_r2SCAN": {"cell_angstrom": [10.5, 10.5, 31.0], "elements": "O O Si Si O O O O O Si O O O Si Si Si O O Si O Si O O Si O Si O Si O O O O O O O Si Si O Si O Si Si Si O O O Si Si O Si O O O O Si O O Si O O O O O O Si O O O O O Si O Hf O O O O Hf Hf Hf O O O O O Hf O Hf O Hf O O O O Hf Hf O O Hf O O O Hf Hf Hf O O O O Hf O O Hf O O Hf Hf O O O O O O O O Hf O Hf O O O O Hf O O O Hf Hf O Hf O O Hf O O O O Zr O O O Dy O Dy O Zr O O Zr O O Zr O O Zr O O Dy O Dy O Dy O Dy Zr O O", "tags": "010111000101001111101011001110110110000000100001010000011011101101010011221212221111212121112222121211121222112221121122122111121112122122211212111111111111111111111111111111111", "positions_angstrom": [[4.548, 9.423, 6.471], [9.943, 3.626, 9.406], [1.286, 8.733, 9.08], [0.693, 2.687, 9.845], [10.103, 3.635, 16.132], [3.654, 0.576, 10.622], [8.358, 1.677, 8.642], [8.595, 7.397, 7.935], [8.01, 4.345, 7.747], [4.062, 6.71, 10.384], [7.079, 8.586, 5.982], [0.281, 2.08, 11.292], [4.397, 6.359, 8.858], [4.321, 5.8, 7.362], [8.331, 8.928, 11.893], [3.162, 9.575, 11.117], [9.655, 8.54, 12.867], [8.786, 6.119, 10.282], [9.947, 7.473, 14.024], [0.946, 1.65, 8.624], [9.31, 7.374, 9.447], [2.76, 8.645, 8.393], [6.011, 1.26, 9.911], [0.614, 2.635, 15.236], [8.089, 6.135, 5.756], [7.242, 4.876, 6.402], [7.796, -0.092, 12.283], [4.452, 1.767, 9.895], [3.301, 9.504, 12.69], [6.336, 0.711, 5.5], [4.106, 8.292, 10.626], [2.653, 6.056, 10.931], [6.229, 2.314, 7.539], [3.545, 8.844, 15.512], [2.046, 3.277, 14.876], [0.662, 1.818, 7.013], [0.393, 9.435, 6.406], [3.767, 2.085, 8.473], [6.037, 2.273, 5.941], [2.039, 2.406, 6.437], [8.977, 3.139, 8.211], [6.831, 1.205, 8.54], [10.287, 3.186, 12.404], [0.237, 0.528, 6.107], [6.647, 10.227, 7.919], [4.456, 2.57, 5.8], [3.451, 2.866, 7.056], [10.336, 8.033, 16.928], [1.895, 8.942, 5.964], [2.165, 4.611, 11.474], [9.952, 2.892, 6.928], [6.951, 3.549, 5.43], [3.434, 4.455, 7.338], [9.718, 8.455, 5.812], [8.378, 7.651, 6.348], [4.682, 3.243, 10.527], [1.993, 3.622, 10.187], [3.227, 8.516, 6.819], [8.767, 3.626, 12.202], [3.445, 4.14, 12.49], [1.071, 9.028, 16.706], [3.613, 6.975, 6.491], [0.776, 1.259, 16.037], [6.177, 3.999, 12.645], [6.135, 9.835, 6.421], [8.912, 8.728, 10.334], [0.512, 7.299, 9.257], [0.807, 4.487, 12.331], [0.296, 9.447, 8.019], [5.799, 5.492, 6.796], [4.924, 4.268, 11.727], [1.656, 9.409, 10.504], [1.603, -0.102, 23.708], [5.438, 8.652, 23.229], [9.382, 6.937, 20.614], [0.235, -0.098, 25.181], [1.3, 6.843, 21.634], [9.44, 1.647, 24.808], [1.602, 6.898, 23.707], [9.44, 8.646, 24.811], [3.719, 0.224, 17.57], [9.407, 10.094, 20.753], [1.386, 5.391, 19.586], [7.664, 2.364, 14.979], [5.483, 6.901, 25.187], [8.012, 6.727, 18.974], [8.295, -0.103, 25.236], [5.312, 5.21, 21.104], [2.715, 1.648, 23.424], [10.488, 5.172, 21.118], [6.467, 0.04, 17.791], [4.024, 2.013, 19.341], [0.236, 6.901, 25.182], [8.295, 3.398, 25.235], [4.188, 8.646, 24.812], [6.852, 6.898, 23.713], [4.076, 6.884, 21.202], [0.188, 5.154, 23.224], [5.41, 1.71, 17.871], [7.963, 1.648, 23.425], [4.06, 5.06, 19.328], [6.974, 8.488, 19.6], [7.883, 3.354, 19.92], [1.603, 3.398, 23.707], [2.876, 6.96, 19.595], [8.294, 6.897, 25.238], [5.484, -0.1, 25.186], [7.964, 5.149, 23.424], [3.694, 5.597, 15.312], [5.099, 1.785, 21.22], [7.966, 8.647, 23.425], [5.484, 3.4, 25.187], [4.187, 5.147, 24.813], [4.218, 8.637, 19.427], [1.335, 3.517, 21.476], [4.188, 1.647, 24.814], [7.943, 3.817, 16.14], [6.827, 5.184, 19.661], [0.188, 8.652, 23.224], [5.437, 5.153, 23.23], [4.204, -0.015, 21.271], [0.235, 3.399, 25.18], [3.042, 3.399, 25.235], [1.38, 1.737, 19.654], [4.718, 2.958, 16.368], [10.455, 1.567, 21.014], [6.594, 3.416, 21.566], [6.852, -0.103, 23.714], [6.721, -0.143, 21.482], [6.988, 3.212, 17.768], [9.424, 4.686, 19.236], [3.043, -0.102, 25.236], [0.173, 8.535, 21.1], [0.188, 1.653, 23.222], [2.716, 8.648, 23.421], [1.286, -0.118, 21.569], [9.439, 5.148, 24.809], [6.851, 3.398, 23.713], [5.436, 1.653, 23.229], [2.577, 3.487, 19.784], [6.535, 6.888, 21.647], [3.042, 6.898, 25.234], [5.448, 8.576, 21.097], [2.715, 5.148, 23.423], [9.302, 8.224, 18.132], [0.737, 6.619, 16.938], [5.185, 5.816, 11.228], [2.324, 0.02, 16.164], [6.477, 1.709, 19.706], [4.024, 3.501, 21.378], [3.385, 0.927, 14.787], [7.701, 5.717, 12.029], [6.378, 6.935, 17.497], [5.121, 8.767, 17.345], [8.994, 1.664, 19.491], [7.45, 6.982, 15.655], [1.511, 8.506, 19.589], [9.416, 8.081, 15.539], [2.51, 7.077, 15.646], [6.602, 5.158, 15.454], [5.289, 1.585, 13.446], [0.328, 4.804, 17.742], [10.354, 2.406, 13.816], [8.639, 5.79, 17.103], [7.713, -0.045, 19.676], [0.997, 7.125, 14.251], [8.819, 6.268, 13.984], [4.842, 5.2, 17.13], [9.309, 3.388, 21.376], [4.924, 9.928, 13.92], [7.203, 7.817, 12.228], [7.377, 1.962, 12.917], [1.954, 3.752, 17.804], [2.721, -0.08, 19.748], [3.972, 2.822, 14.505], [6.247, 8.52, 15.316], [3.425, 6.982, 17.57]]}, "notes_on_the_results": {"known_limit": "Where our DFT code holds a lanthanide's 4f shell in the core, it uses pslibrary's PAW files with an added f projector. That projector was set by agreement with VASP, so a repeat in VASP isn't wholly independent. "}, "run_times": ["melt and quench of 2 cells with the learned potential PET-MAD, 64 runs (177 atoms): 2,281 to 5,021 s each on 4 vCPUs (AMD EPYC, Intel Xeon).", "r²SCAN relaxation in our DFT code, 128 runs (177 atoms): 111 to 1,542 s each on 16 vCPUs (AMD EPYC, Intel Xeon).", "HSE06 single point in our DFT code, 4 runs (177 atoms): 526 to 774 s each on 16 vCPUs (AMD EPYC)."]}